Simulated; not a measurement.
{"title": "N in place of Si, by its depth in H-covered Si(111)", "sort": "surface segregation", "process": "epitaxy on Si from the vapour, or its doping, pretreatment or contamination", "equation": "N (deep) + Si (shallow) → N (shallow) + Si (deep)", "surface": "H-covered Si(111): unreconstructed. Each dangling bond bears H.", "series": [{"series": "surface segregation, as the dopant changes (crystal: Si; face: (111); cover: H)", "what_changes": "the dopant", "here": "N"}, {"series": "surface segregation, as the face changes (dopant: N; crystal: Si; cover: H)", "what_changes": "the face", "here": "(111)"}, {"series": "surface segregation, as the crystal changes (dopant: N; face: (111); cover: H)", "what_changes": "the crystal", "here": "Si"}], "method": {"slab": "The slab has 12 atomic layers, and was built at the bulk's r²SCAN+rVV10 lattice constants. Its lowest two layers are held, as is the underside's ending of H. The top's reconstruction and cover were chosen, and weren't tested against others. The dopant was relaxed from the lattice's sites, and from those with four neighbours in the lattice also with one bond stretched. No other form, such as an interstitial, was searched for. For this record DFT relaxed all but the 27 held atoms of the slab's 126 (Si₁₀₇NH₁₈), in a periodic cell of 11.53 by 11.53 Å at 120° (1.15 nm²) that is 32.5 Å high.", "dft": "Plane-wave PAW DFT in our DFT code, with a cutoff of 510 eV (around which the plane waves fade out), a 2×2 mesh of k-points shifted from Γ by 0.5 and 0.5 of a step, Gaussian smearing of 0.02 eV and a dipole correction. Each gas is one molecule in a box, at the same cutoff. Structures were converged on r²SCAN+rVV10's own forces, to 0.03 eV/Å unless a doubt says otherwise, by our optimiser, in which a learned potential only chooses the next point. Each energy is then a single point with a search for lower electronic states, magnetic ones included. The values in HSE06-D3(BJ), rev-vdW-DF2 and RPBE are such single points on r²SCAN+rVV10's structures, and not those methods' own minima or saddles. RPBE has no dispersion term, so can put a state that dispersion binds, as it does a large adsorbed molecule, far too high.", "search": "Each slab was relaxed by DFT from the built lattice, with no search for rebuilt forms, so a lower form may exist. DFT also began from forms that like cases had found.", "warnings": "The optimiser's points go through the program's interface for dynamics, which can warn of a trajectory's energy whenever the search jumps to an unrelated structure. A real change of electronic state at a given structure shows against its single point, and is then listed as a doubt."}, "known_errors": ["This sort of step missed our check against measurements. Against 6 measured segregation enthalpies on Si(001) and Ge(001), r²SCAN+rVV10 was off by 0.29 eV on average (53% of their mean size), and too low in 4. On the same structures the error was 0.30 eV (53%) in HSE06-D3(BJ), 0.26 eV (47%) in rev-vdW-DF2, 0.28 eV (51%) in RPBE. Of 9 differences over 0.3 eV between those cases, r²SCAN+rVV10 had the right sign in 8, and was off by 0.39 eV (72%) on average. The references are all one laboratory's, from growth that may not have reached equilibrium, and no compound was checked.", "On our structures, mostly of non-metals, VASP's single points repeated 133 of r²SCAN+rVV10's barriers to 0.008 eV on average (1% of their mean size), and 159 reaction energies to 0.012 eV (1%). A finer k-mesh moved such values by under 0.01 eV on average (under 1%), and by 0.17 eV at most.", "Segregation energies can depend more on the k-mesh than that average, where the dopant gives a carrier. A dopant can also give its carrier to the surface's own states, and its energy then needn't have levelled off by the deep reference's layer.", "Energies are electronic ones, extrapolated to no smearing, with no zero-point, thermal or entropy terms and no spin–orbit coupling. They hold for this slab and coverage, and the slab's size wasn't varied for this case."], "doubts": ["Some of these results are doubtful; see the notes after them."], "values": [{"quantity": "segregation energy to the top atomic layer", "definition": "The neutral slab's energy with the N atom there, less that with it in the eighth atomic layer, so it's negative where the shallower site is favoured. There is one N atom to 115 Å² of the face, so neither state is the dilute bulk's. In a covered site the N atom starts bonded to that site's H. A state whose carrier was spread out was also relaxed from the structure and moments of one in which it's trapped.", "eV": {"r²SCAN+rVV10": -0.81, "HSE06-D3(BJ)": -0.89}}, {"quantity": "segregation energy to the second atomic layer", "definition": "As for the value before, at this site.", "eV": {"r²SCAN+rVV10": -0.67, "HSE06-D3(BJ)": -0.68, "rev-vdW-DF2": -0.59, "RPBE": -0.58}, "agreement": "The slab's 3 methods with dispersion agree on the sign, and span 0.09 eV, or 13% of r²SCAN+rVV10's value. RPBE, without dispersion, has the same sign as r²SCAN+rVV10."}, {"quantity": "segregation energy to the third atomic layer", "definition": "As for the value before, at this site.", "eV": {"r²SCAN+rVV10": -0.21, "HSE06-D3(BJ)": -0.06, "rev-vdW-DF2": -0.38, "RPBE": -0.35}, "agreement": "The slab's 3 methods with dispersion agree on the sign, and span 0.32 eV, or 152% of r²SCAN+rVV10's value. RPBE, without dispersion, has the same sign as r²SCAN+rVV10."}, {"quantity": "segregation energy to the fourth atomic layer", "definition": "As for the value before, at this site.", "eV": {"r²SCAN+rVV10": -0.15, "HSE06-D3(BJ)": -0.15, "rev-vdW-DF2": -0.12, "RPBE": -0.13}, "agreement": "The slab's 3 methods with dispersion agree on the sign, and span 0.03 eV, or 20% of r²SCAN+rVV10's value. RPBE, without dispersion, has the same sign as r²SCAN+rVV10."}, {"quantity": "segregation energy to the top atomic layer, with that site's H gone to the gas as ½ H₂", "definition": "The energy of the slab with a bare N atom in its top layer and of half a H₂ molecule, less that of the wholly covered slab with the N atom in the eighth atomic layer.", "eV": {"r²SCAN+rVV10": -1.0, "HSE06-D3(BJ)": -0.93, "rev-vdW-DF2": -1.09, "RPBE": -1.3}, "agreement": "The slab's 3 methods with dispersion agree on the sign, and span 0.16 eV, or 16% of r²SCAN+rVV10's value. RPBE, without dispersion, has the same sign as r²SCAN+rVV10."}], "notes": ["In HSE06-D3(BJ) the total moment of the state “N in the third atomic layer” doesn't fit the number of electrons, since levels are partly filled over the k-points. A state with a gap may lie lower in that method.", "rev-vdW-DF2's values are less sure, since the program warned of the state “N in the top atomic layer” (changed spin)."], "states": {"about": "All of these are r²SCAN+rVV10's, unless a key names another method. An atom's number is its place in the cell, and a bonded neighbour is any atom within about 1.3 times the sum of the covalent radii, which at a saddle can be a mere contact. Bader's charges are left out where their basins were doubtful, and on a slab with covalent bonds between like atoms, where their signs can mislead. Löwdin's are on another scale, and are too positive by the electrons that their orbitals miss, as their mean shows. Atoms' moments are Hirshfeld's. A slab's gap and edges are those of the whole thin slab at its k-points, surface states and underside included, so they aren't the material's own. Those points omit Γ, so they can overstate even the slab's gap, and serve only to compare states. Where a molecule has no bound empty level, its LUMO is a state of its box. The dipole is the whole cell's, and is positive where its positive end is on top.", "each": [{"state": "N in the top atomic layer", "formula": "Si₁₀₇NH₁₈", "forms_relaxed_by_dft": 2, "bonded_neighbours_Å": {"N5": "H125 1.02, Si18 1.81, Si17 1.81"}, "loewdin_charges_e": {"N5": -0.85, "mean of all atoms": 0.04}, "moments_muB": {"cell": 1.0, "Si14": 0.47}, "gap_eV": {"r²SCAN+rVV10": 0.64, "HSE06-D3(BJ)": 0.98}, "band_edges_from_the_vacuum_eV": {"r²SCAN+rVV10": {"highest_filled": -4.46, "lowest_empty": -3.82}, "HSE06-D3(BJ)": {"highest_filled": -4.62, "lowest_empty": -3.64}}, "dipole_e_Å": 0.08, "positions_Å": "N5 1.93 6.11 23.64; Si17 0.29 6.69 23.16; Si18 3.56 6.69 23.16; H125 1.93 5.76 24.60"}, {"state": "N in the second atomic layer", "formula": "Si₁₀₇NH₁₈", "forms_relaxed_by_dft": 2, "bonded_neighbours_Å": {"N14": "Si23 1.79, Si5 1.81, Si1 1.81"}, "loewdin_charges_e": {"N14": -0.89, "mean of all atoms": 0.04}, "moments_muB": {"cell": 1.0, "Si2": 0.54}, "gap_eV": {"HSE06-D3(BJ)": 1.23}, "band_edges_from_the_vacuum_eV": {"r²SCAN+rVV10": {"highest_filled": -4.87, "lowest_empty": -4.0}, "HSE06-D3(BJ)": {"highest_filled": -5.02, "lowest_empty": -3.79}}, "dipole_e_Å": 0.02, "positions_Å": "Si1 0.34 2.48 23.58; Si5 1.86 5.12 23.58; N14 1.56 3.54 22.74; Si23 1.83 3.38 20.98"}, {"state": "N in the third atomic layer", "formula": "Si₁₀₇NH₁₈", "forms_relaxed_by_dft": 3, "bonded_neighbours_Å": {"N23": "Si14 1.88, Si31 2.02, Si32 2.05, Si28 2.07"}, "loewdin_charges_e": {"N23": -0.78, "mean of all atoms": 0.04}, "gap_eV": {"r²SCAN+rVV10": 0.0, "HSE06-D3(BJ)": 0.0}, "dipole_e_Å": 0.01, "positions_Å": "Si14 1.93 3.33 22.54; N23 1.92 3.34 20.66; Si28 1.90 1.35 20.09; Si31 0.24 4.30 20.08; Si32 3.62 4.34 20.09"}, {"state": "N in the fourth atomic layer", "formula": "Si₁₀₇NH₁₈", "forms_relaxed_by_dft": 2, "bonded_neighbours_Å": {"N31": "Si40 1.82, Si26 1.84, Si23 1.84"}, "loewdin_charges_e": {"mean of all atoms": 0.04}, "moments_muB": {"cell": 1.0, "Si22": 0.49}, "gap_eV": {"HSE06-D3(BJ)": 1.08}, "band_edges_from_the_vacuum_eV": {"r²SCAN+rVV10": {"highest_filled": -4.88, "lowest_empty": -4.14}, "HSE06-D3(BJ)": {"highest_filled": -5.04, "lowest_empty": -3.96}}, "dipole_e_Å": 0.0, "positions_Å": "Si23 1.64 3.56 20.53; Si26 0.06 6.29 20.53; N31 0.39 4.66 19.76; Si40 0.11 4.50 17.96"}, {"state": "N in the eighth atomic layer", "formula": "Si₁₀₇NH₁₈", "forms_relaxed_by_dft": 2, "bonded_neighbours_Å": {"N68": "Si77 1.84, Si59 1.85, Si55 1.85"}, "loewdin_charges_e": {"N68": -0.86, "mean of all atoms": 0.04}, "moments_muB": {"cell": 1.0, "Si56": 0.46}, "gap_eV": {"r²SCAN+rVV10": 0.67, "HSE06-D3(BJ)": 1.0}, "band_edges_from_the_vacuum_eV": {"r²SCAN+rVV10": {"highest_filled": -4.84, "lowest_empty": -4.17}, "HSE06-D3(BJ)": {"highest_filled": -4.98, "lowest_empty": -3.98}}, "dipole_e_Å": 0.0, "positions_Å": "Si55 0.28 2.45 14.29; Si59 1.87 5.19 14.29; N68 1.54 3.55 13.50; Si77 1.82 3.39 11.68"}, {"state": "N in the top atomic layer, without that site's H", "formula": "Si₁₀₇NH₁₇", "forms_relaxed_by_dft": 1, "bonded_neighbours_Å": {"N5": "Si14 1.86, Si18 1.86, Si17 1.86"}, "loewdin_charges_e": {"N5": -0.86, "mean of all atoms": 0.04}, "gap_eV": {"r²SCAN+rVV10": 1.0, "HSE06-D3(BJ)": 1.44}, "band_edges_from_the_vacuum_eV": {"r²SCAN+rVV10": {"highest_filled": -4.94, "lowest_empty": -3.93}, "HSE06-D3(BJ)": {"highest_filled": -5.15, "lowest_empty": -3.71}}, "dipole_e_Å": 0.01, "positions_Å": "N5 1.93 5.54 23.42; Si14 1.93 3.71 23.15; Si17 0.34 6.46 23.14; Si18 3.52 6.46 23.15"}, {"state": "H₂ in the gas", "formula": "H₂", "bonded_neighbours_Å": {"H1": "H2 0.74"}, "loewdin_charges_e": {"H1": 0.04, "mean of all atoms": 0.04}, "homo_lumo_gap_eV": {"r²SCAN+rVV10": 10.91, "HSE06-D3(BJ)": 11.48}}]}, "notes_on_the_results": {"doubts": ["The slab is bonded otherwise in the state “N in the top atomic layer” than in “N in the eighth atomic layer” (Si56–Si68 formed, and N5–Si14 parted), so the energy between them includes that rebuilding.", "The slab is bonded otherwise in the state “N in the second atomic layer” than in “N in the eighth atomic layer” (Si56–Si68 formed, and Si2–N14 parted), so the energy between them includes that rebuilding.", "The slab is bonded otherwise in the state “N in the third atomic layer” than in “N in the eighth atomic layer” (Si56–Si68 formed), so the energy between them includes that rebuilding.", "The slab is bonded otherwise in the state “N in the fourth atomic layer” than in “N in the eighth atomic layer” (Si56–Si68 formed, and Si22–N31 parted), so the energy between them includes that rebuilding."]}, "run_times": ["r²SCAN+rVV10 relaxation in our DFT code, with the learned potential PET-MAD choosing the steps, 13 runs (125 to 126 atoms): 262 to 963 s each on 16 vCPUs (AMD EPYC, AMD EPYC 9755, Intel Xeon).", "r²SCAN+rVV10 single point in our DFT code, with a search for lower electronic states, 13 runs (125 to 126 atoms): 182 to 384 s each on 16 vCPUs (AMD EPYC, AMD EPYC 9755, Intel Xeon).", "r²SCAN+rVV10 relaxation of a molecule in our DFT code, with the learned potential PET-MAD choosing the steps (2 atoms): 15 s on 8 vCPUs (AMD EPYC).", "r²SCAN+rVV10 single point of a molecule in our DFT code, with a search for lower electronic states (2 atoms): 18 s on 8 vCPUs (AMD EPYC).", "rev-vdW-DF2 single point in our DFT code, with a search for lower electronic states, 6 runs (125 to 126 atoms): 117 to 251 s each on 16 vCPUs (AMD EPYC, AMD EPYC 9755, Intel Xeon).", "RPBE single point in our DFT code, with a search for lower electronic states, 6 runs (125 to 126 atoms): 109 to 282 s each on 16 vCPUs (AMD EPYC, AMD EPYC 9755, Intel Xeon).", "HSE06-D3(BJ) single point in our DFT code, with a search for lower electronic states, 2 runs (126 atoms): 18 to 19 s each on one H100.", "HSE06-D3(BJ) single point in our DFT code, with a search for lower electronic states, 4 runs (125 to 126 atoms): 400 to 870 s each on 16 vCPUs (AMD EPYC, Intel Xeon).", "rev-vdW-DF2 single point of a molecule in our DFT code, with a search for lower electronic states (2 atoms): 9 s on 8 vCPUs (AMD EPYC).", "RPBE single point of a molecule in our DFT code, with a search for lower electronic states (2 atoms): 6 s on 8 vCPUs (AMD EPYC).", "HSE06-D3(BJ) single point of a molecule in our DFT code, with a search for lower electronic states (2 atoms): 9 s on 8 vCPUs (AMD EPYC).", "ωB97M-V single point of a molecule in our DFT code, with a search for lower electronic states (2 atoms): 22 s on 8 vCPUs (AMD EPYC)."]}